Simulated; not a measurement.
{"formula": "Cu4CdZnSn2S8", "space_group": "P-42m", "property": "point defect", "of": {"defect": "Cu vacancy"}, "method": {"name": "r²SCAN supercell at one k-point, searched from several starting structures in PBEsol, corrected for its size, and set against HSE06's band edges", "program": "VASP 6.6.1, with our DFT code for the band edges and the permittivity, and pydefect 0.10.1 for the correction"}, "notes": ["The remaining notes are on the crystal's structure and ground state.", "r²SCAN puts Cu's and Ag's filled d levels too high, so such a compound's gap is typically 0.6 to 1.1 eV too narrow, and can close."], "caution": "Some of these results are doubtful; see the notes after them.", "values": {"host_band_gap_eV": 1.14, "stable_charges": [0, -1], "transition_levels": [{"charges": "0/-1", "above_valence_band_eV": 0.06, "below_conduction_band_eV": 1.07, "kind": "shallow acceptor"}], "formation_energy_with_fermi_level_at_valence_band_top_eV": {"0": 1.08, "-1": 1.15}, "formation_energy_with_fermi_level_in_mid_gap_eV": 0.58, "growth_for_these_energies": {"favours_the_defect": "most", "chemical_potentials_from_elements_at_0_K_eV": {"Cu": -0.29}, "in_equilibrium_with": ["the phases into which the crystal would decompose, in its place", "solid CdS from the Materials Project", "solid SnS from the Materials Project", "solid Cu₃SnS₄ from Alexandria", "solid Cu₂CdSn₃S₈ from the Materials Project"]}, "opposite_growth": {"chemical_potentials_from_elements_at_0_K_eV": {"Cu": 0.0}, "in_equilibrium_with": ["the phases into which the crystal would decompose, in its place", "elemental Cu"], "adds_to_formation_energy_eV": 0.29}}, "structure": {"cell": {"a": 5.488, "c": 10.894}, "sites": [["Cu", "4m", 0, 0.5, 0.256], ["Cd", "1a", 0, 0, 0], ["Zn", "1b", 0.5, 0.5, 0.5], ["Sn", "1c", 0, 0, 0.5], ["Sn", "1d", 0.5, 0.5, 0], ["S", "4n", 0.2569, 0.2569, 0.142], ["S", "4n", 0.2558, 0.2558, 0.6303]], "relaxed_in": "r²SCAN", "starting_structure": "a calculated one from the Materials Project"}, "ground_state": {"method": "r²SCAN", "program": "our DFT code", "energy_above_hull_meV_per_atom": 10, "magnetic_order": "none"}, "notes_on_the_results": {"notes": ["Charges from +1 to −1 were calculated, in a supercell of 64 atoms whose images lie 11.0 Å apart. There, at one mean-value k-point, away from Γ, VASP relaxed six defect structures with PBEsol, and then, with r²SCAN, the best at each charge that the defect held. A relaxation stops, often at its first step in the second functional, once it is predicted to gain under 4 meV more in the first or 8 meV in the second, and that gain is counted. One that runs out of steps may have up to 50 meV left. The size correction (after Kumagai and Oba) uses a static permittivity of 11.0 to 11.5 by axis, from our DFT code's perturbation theory with r²SCAN. That functional gives this crystal a direct gap of only 0.31 eV, so the permittivity is a rough one, from a coarse k-mesh that avoids the points of high symmetry.", "Aligned by the mean electrostatic potential, HSE06's valence-band top lies 0.68 eV below r²SCAN's, and its conduction-band bottom 0.12 eV above r²SCAN's, whose gap is 0.33 eV with the supercell's settings. These values leave out spin–orbit coupling, which narrows the ground state's gap by 0.02 eV. Unless it is said below, a deep level stays put while those edges move, so its depth changes by that edge's shift.", "The level (0/−1) is shallow: no deeper state of its hole was found by a search that began in PBEsol, and a hydrogen-like model with a calculated band mass of 0.61 free-electron masses binds it by roughly 0.064 eV.", "At a charge of −1, its 4 nearest S (at first 2.30 Å away) move about 0.05 Å inwards.", "These energies put the crystal 10 meV per atom above its competing phases of other formulas, which is within the functional's error, so it is taken as level with them, which narrows the chemical potentials' range or fixes them."], "on_the_method": {"known_error": "This sort of defect wasn't checked systematically, but donors' levels deeper than 0.1 eV were 0.4 eV from measured ones on average, and anion vacancies' 0.6 eV; formation energies were 0.5 eV off for Schottky and Frenkel pairs, nearly all in halides, and a like calculation of neutral oxygen vacancies was 0.8 eV off."}}, "run_times": {"this_property": ["Our DFT code, r²SCAN single point (16 atoms, 36 k-points): 11 s on 4 vCPUs (Intel Xeon).", "Our DFT code, HSE06 single point with band energies (16 atoms, 75 k-points, bands at 4 k-points): 4.2 min on 16 vCPUs (Intel Xeon).", "Our DFT code, r²SCAN single point with band energies (16 atoms, 64 k-points, bands at 4 k-points): 12 s on 4 vCPUs (Intel Xeon).", "Our DFT code, r²SCAN DFPT permittivity and Born charges with their ground state (16 atoms, 32 k-points): 3.0 min on 16 vCPUs (Intel Xeon).", "Our DFT code, r²SCAN DFPT Γ-point phonons with their ground state (16 atoms, 32 k-points): 17 min on 16 vCPUs (Intel Xeon).", "pydefect, finite-size charge corrections, 5 runs: 3 s each on 4 vCPUs (AMD EPYC), summing to 15 s.", "Its runs, timed or not, include those on the perfect crystal, and any on an element, but not those behind its hull of competing phases."]}}